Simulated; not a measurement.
{"material": "amorphous Hf₈₈Ti₁₂ oxide", "family": "amorphous high-κ oxides", "design": {"base": "Hf", "second": "Ti", "second_percent": 12, "third": null, "third_percent": 0, "fourth": null, "fourth_percent": 0, "nitrogen": 0}, "nominal_atomic_percent": {"Hf": 29.33, "O": 66.67, "Ti": 4.0}, "method": "One cell of this glass, which learned potentials quenched from the melt and DFT then relaxed. One cell's values scatter about the glass's. Springs kept the hot anions from pairing. So fast a quench leaves more disorder than a real glass has, and the composition may really crystallise or unmix. VASP then calculated the cells in r²SCAN+rVV10 at one k-point, without spin. A cell counts as relaxed if no force is over 0.15 eV/Å. A learned potential proposes how the ions follow a strain or a field, and directions in which it slides are pinned. That can leave one cell's modulus a fifth too high. The moduli are Voigt's averages, an upper bound. Neighbours are counted within 1.32 times the cation's usual distance to its three nearest anions, and their means are over the cations. The mean bond length averages each kind of bond's median. The formation energy is from the elements' crystals and molecules, whose runs had their own cutoff and k-meshes, with no correction. The electrons' responses are plain r²SCAN's. The spectrum is of independent electrons on a finer mesh, with the empty bands raised by HSE06's shift. Tauc's line is fitted where α is 30,000 to 200,000 per cm, and no gap is given where it ends well below the cells' lowest transitions. The index is at 633 nm, from ε∞ in a finite field, with that spectrum's dispersion.", "check_against_measurements": {"summary": "Against measurements on dense films and bulk glasses of oxides and oxynitrides, this method's mean error, and its root-mean-square error in a change, were: density 1% low and 5% (45 cases); Young's modulus 18% low and 21% (29 cases); index 1% high and 3% (34 cases); dielectric constant κ 3% low and 37% (76 cases); Tauc gap 13% low and 23% (31 cases, and 1 with no value). Over amorphous materials of all sorts, they were 1% high and 2% for 50 bond lengths, and 1% high and 13% for 53 coordination numbers. No formation energy or thermal conductivity was compared.", "properties": {"density": {"bar": "met", "least_change_taken_as_resolved": "12%"}, "Young's modulus": {"bar": "missed, with an error in a change of 21% (23% among films), against a bar of 11% and 64% for predicting no change", "least_change_taken_as_resolved": "26%"}, "refractive index": {"bar": "missed, with an error in a change of 4.1% among films, against a bar of 3.5% and 19% for predicting no change", "least_change_taken_as_resolved": "7%"}, "dielectric constant κ": {"bar": "missed, with an error in a change of 37% (45% among films), against a bar of 15% and 90% for predicting no change", "least_change_taken_as_resolved": "57%"}, "Tauc gap": {"bar": "missed, with an error in a change of 23%, against a bar of 9% and 39% for predicting no change", "least_change_taken_as_resolved": "26%"}, "mean bond length": {"bar": "missed, with an error in a change of 2.7% among films, against a bar of 2% and 22% for predicting no change", "least_change_taken_as_resolved": "4%"}, "mean coordination number": {"bar": "missed, with an error in a change of 13% (15% among films), against a bar of 10% and 69% for predicting no change", "least_change_taken_as_resolved": "17%"}}}, "atoms_in_the_cell": {"Hf": 29, "O": 66, "Ti": 4}, "density_g_per_cm3": 9.158, "youngs_modulus_gpa": 169.241, "mean_coordination": 6.545, "mean_bond_length_angstrom": 2.095, "formation_energy_ev_per_atom": -3.698, "static_dielectric_constant": 23.557, "refractive_index": 2.159, "tauc_gap_ev": 4.351, "bulk_modulus_gpa": 138.238, "shear_modulus_gpa": 65.296, "electronic_dielectric_constant": 4.51, "hse06_gap_between_levels_at_gamma_ev": 4.578, "failures": [], "structure_from_the_learned_potential": {"cubic_cell_side_angstrom": 10.56, "positions_angstrom": {"Hf": [[4.16, 6.171, 7.697], [2.471, 10.004, 5.208], [9.527, 9.38, 4.691], [2.366, 4.569, 2.122], [9.771, 8.469, 9.892], [2.336, 7.014, 10.449], [4.903, 9.782, 1.288], [2.721, 3.335, 9.338], [6.341, 9.534, 5.015], [4.265, 7.115, 2.97], [8.573, 0.098, 1.76], [4.701, 1.46, 3.645], [0.678, 0.897, 9.671], [0.73, 2.449, 6.525], [5.365, 2.577, 6.88], [5.766, 1.371, 9.904], [7.309, 7.329, 0.717], [7.805, 2.199, 4.758], [1.409, 9.292, 2.353], [1.317, 8.275, 7.65], [7.396, 7.458, 7.527], [7.151, 6.33, 4.315], [10.074, 3.449, 3.175], [8.518, 0.146, 7.811], [7.059, 4.113, 2.131], [10.072, 6.451, 1.885], [10.1, 4.919, 9.397], [4.519, 9.537, 7.84], [1.245, 6.597, 4.797]], "O": [[9.99, 5.968, 5.457], [8.286, 4.064, 9.413], [1.212, 0.913, 5.397], [9.385, 0.056, 10.197], [7.342, 1.358, 8.804], [3.259, 7.883, 8.8], [5.597, 7.673, 4.4], [3.159, 3.368, 0.762], [6.003, 5.858, 8.628], [10.317, 10.262, 3.099], [8.763, 1.954, 2.751], [5.713, 5.459, 3.13], [4.448, 4.553, 6.432], [7.829, 9.928, 3.541], [7.992, 8.113, 5.363], [1.139, 2.793, 2.254], [9.19, 6.492, 0.019], [2.557, 9.823, 7.262], [10.316, 1.187, 7.868], [8.93, 6.094, 7.932], [5.259, 10.092, 3.278], [8.021, 4.331, 4.05], [1.024, 5.418, 0.612], [7.228, 5.8, 6.217], [1.133, 0.37, 1.093], [7.279, 3.142, 6.461], [9.137, 4.432, 1.689], [6.284, 2.597, 3.297], [0.724, 7.967, 0.908], [6.826, 9.605, 7.174], [5.301, 7.738, 7.152], [3.973, 2.24, 5.418], [4.889, 0.971, 7.939], [3.505, 3.21, 3.244], [0.664, 6.902, 9.046], [2.428, 2.643, 7.536], [0.975, 9.471, 9.299], [3.168, 8.656, 1.285], [6.174, 1.084, 5.29], [4.413, 9.871, 5.702], [0.748, 8.683, 5.687], [0.635, 5.273, 3.177], [3.025, 5.357, 9.193], [7.574, 8.174, 9.475], [3.06, 5.685, 3.937], [0.71, 3.116, 9.736], [1.618, 4.064, 5.348], [9.455, 8.832, 7.835], [3.461, 6.101, 1.348], [6.436, 2.983, 0.52], [8.765, 0.406, 5.768], [2.674, 1.344, 10.041], [9.745, 2.981, 5.17], [10.304, 4.089, 7.514], [6.772, 0.207, 0.922], [0.091, 7.777, 3.427], [6.599, 5.462, 0.618], [4.978, 9.943, 9.834], [8.826, 8.682, 1.215], [5.095, 3.246, 8.898], [2.351, 6.77, 6.545], [2.605, 8.255, 3.87], [8.146, 6.665, 2.587], [4.376, 1.209, 1.473], [5.668, 7.932, 1.631], [2.68, 0.335, 3.194]], "Ti": [[8.96, 4.892, 6.462], [2.508, 1.628, 1.464], [3.322, 3.989, 4.994], [6.576, 4.37, 9.662]]}}, "structure_relaxed_by_dft": {"cubic_cell_side_angstrom": 10.521, "positions_angstrom": {"Hf": [[4.154, 6.115, 7.641], [2.518, 9.947, 5.156], [9.649, 9.641, 4.79], [2.368, 4.585, 2.097], [9.737, 8.452, 9.862], [2.344, 7.038, 10.406], [4.871, 9.694, 1.303], [2.76, 3.326, 9.237], [6.397, 9.55, 5.031], [4.398, 6.914, 3.113], [8.537, 0.157, 1.767], [4.698, 1.451, 3.594], [0.693, 0.902, 9.638], [0.624, 2.333, 6.482], [5.28, 2.52, 6.837], [5.631, 1.366, 9.918], [7.27, 7.313, 0.699], [7.728, 2.173, 4.731], [1.423, 9.26, 2.306], [1.317, 8.24, 7.613], [7.452, 7.47, 7.469], [7.3, 6.361, 4.329], [10.123, 3.506, 3.316], [8.416, 0.168, 7.923], [7.152, 4.076, 2.117], [10.053, 6.456, 1.855], [10.105, 4.92, 9.355], [4.513, 9.466, 7.823], [1.231, 6.642, 4.742]], "O": [[9.93, 5.868, 5.348], [8.304, 4.049, 9.395], [0.826, 0.592, 5.392], [9.325, 0.079, 10.133], [7.216, 1.426, 8.795], [3.26, 7.849, 8.719], [5.724, 7.674, 4.418], [3.153, 3.382, 0.724], [5.968, 5.756, 8.607], [10.284, 10.259, 3.023], [8.764, 2.054, 2.737], [5.787, 5.431, 3.189], [4.343, 4.445, 6.393], [7.847, 10.136, 3.624], [8.094, 8.173, 5.364], [1.154, 2.818, 2.242], [9.156, 6.484, 0.0], [2.539, 9.801, 7.206], [10.223, 1.18, 7.882], [8.954, 6.062, 7.885], [5.265, 10.05, 3.277], [8.053, 4.337, 4.058], [1.048, 5.425, 0.593], [7.228, 5.803, 6.219], [1.124, 0.419, 1.078], [7.165, 3.159, 6.422], [9.199, 4.44, 1.733], [6.274, 2.602, 3.272], [0.698, 7.965, 0.868], [6.772, 9.589, 7.193], [5.333, 7.664, 7.149], [3.818, 2.06, 5.374], [4.782, 0.951, 7.933], [3.552, 3.23, 3.228], [0.677, 6.886, 9.015], [2.359, 2.716, 7.38], [0.984, 9.45, 9.253], [3.07, 8.757, 1.105], [6.063, 1.116, 5.293], [4.429, 9.744, 5.696], [0.768, 8.562, 5.649], [0.683, 5.324, 3.139], [3.037, 5.35, 9.177], [7.558, 8.164, 9.421], [3.03, 5.601, 4.019], [0.743, 3.104, 9.677], [1.411, 3.666, 4.967], [9.426, 8.811, 7.797], [3.427, 6.179, 1.424], [6.413, 2.959, 0.534], [8.59, 0.485, 5.876], [2.706, 1.353, 9.947], [9.596, 2.914, 5.247], [10.304, 4.044, 7.46], [6.727, 0.207, 0.945], [0.151, 7.804, 3.358], [6.632, 5.415, 0.625], [5.004, 9.86, 9.808], [8.756, 8.686, 1.221], [5.002, 3.212, 8.882], [2.321, 6.675, 6.522], [2.662, 8.245, 3.85], [8.13, 6.651, 2.529], [4.34, 1.188, 1.453], [5.595, 7.844, 1.639], [2.657, 0.372, 3.226]], "Ti": [[8.917, 4.816, 6.433], [2.488, 1.669, 1.433], [3.173, 3.804, 4.991], [6.574, 4.316, 9.627]]}}, "run_times": ["melt and quench on the learned potential PET-MAD-S 1.6 (with VASP's single points, to correct its pressure), 6 runs (99 atoms): 4,747 to 7,770 s each on 4 vCPUs (AMD EPYC).", "r²SCAN+rVV10 relaxation in VASP, 6 runs (99 atoms): 330 to 4,049 s each on 16 vCPUs (AMD EPYC, Intel Xeon).", "r²SCAN response to a field in VASP, 4 runs (99 atoms): 1,627 to 2,556 s each on 16 vCPUs (AMD EPYC).", "r²SCAN+rVV10 force constants in VASP, 4 runs (99 atoms): 710 to 2,202 s each on 16 vCPUs (AMD EPYC, Intel Xeon).", "r²SCAN+rVV10 elastic constants in VASP, 6 runs (99 atoms): 1,058 to 2,386 s each on 16 vCPUs (AMD EPYC, Intel Xeon).", "HSE06 levels in VASP, 4 runs (99 atoms): 176 to 310 s each on 16 vCPUs (AMD EPYC, Intel Xeon).", "r²SCAN optical spectrum in VASP, 4 runs (99 atoms): 603 to 1,171 s each on 16 vCPUs (AMD EPYC, Intel Xeon)."]}